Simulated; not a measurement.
{"formula": "AgAsP2Se6", "space_group": "R-3", "property": "electric field gradients and quadrupole couplings", "method": {"name": "r²SCAN+rVV10", "program": "dft", "known_error": "In our tests on 74 crystals, 83 quadrupole couplings of various elements lay typically 10% from the measured ones, and within 25% four times in five, though small ones can be far off."}, "notes": ["The gradients are for atoms at rest. Vzz is the tensor's principal value of largest size. A coupling is the size of eQVzz/h, for the isotope's tabulated quadrupole moment Q (Stone, IAEA, INDC(NDS)-0833, 2021). A site's number counts its element's sites in the structure's order.", "The remaining notes are on the crystal's structure and ground state.", "r²SCAN+rVV10 puts Cu's and Ag's filled d levels too high, so such a compound's gap is typically 0.6 to 1.1 eV too narrow, and can close."], "structure": {"cell": {"a": 6.45, "c": 40.553}, "sites": [["Ag", "6c", 0, 0, 0.0857], ["As", "6c", 0, 0, 0.4168], ["P", "6c", 0, 0, 0.2222], ["P", "6c", 0, 0, 0.2773], ["Se", "18f", 0.0029, 0.3559, 0.1271], ["Se", "18f", -0.0009, 0.6547, 0.0409]], "relaxed_in": "r²SCAN+rVV10", "starting_structure": "a guess, made by putting other elements into another crystal's structure, and relaxing or resizing it with learned potentials"}, "values": {"sites": {"Ag": {"Vzz_1e21_V_per_m2": -1.71, "asymmetry": 0.0}, "As": {"Vzz_1e21_V_per_m2": 1.24, "asymmetry": 0.0, "Vzz_axis": "along c", "isotope": "75As", "quadrupole_coupling_size_MHz": 9.35, "highest_NQR_line_MHz": 4.67}, "P1": {"Vzz_1e21_V_per_m2": -0.13, "asymmetry": 0.0}, "P2": {"Vzz_1e21_V_per_m2": -0.105, "asymmetry": 0.0}, "Se1": {"Vzz_1e21_V_per_m2": 39.8, "asymmetry": 0.56}, "Se2": {"Vzz_1e21_V_per_m2": 40.3, "asymmetry": 0.57}}}, "ground_state": {"method": "r²SCAN+rVV10", "program": "dft", "energy_above_hull_meV_per_atom": 0, "magnetic_order": "none"}, "notes_on_the_results": {"notes": ["By Löwdin's projections, As's p orbital along the axis of Vzz holds 0.87 electrons, and the two across it 0.90 each on average. These counts move charge from anions to cations, so they compare only between sites with like neighbours, and to about 0.03 electron. In our tests an imbalance of under 0.2 electron followed the gradient poorly."]}, "run_times": {"this_property": ["r²SCAN+rVV10 single point with electric field gradients (20 atoms, 98 k-points): 16 s on 16 vCPUs (AMD EPYC).", "r²SCAN+rVV10 single point (20 atoms, 98 k-points): 21 s on 16 vCPUs (AMD EPYC).", "Together these used 9.9 vCPU-minutes."]}}